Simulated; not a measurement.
{"series": "Competing phases: rutile TiO₂ with 1 Al for Ti and 1 M for Ti in 8 formula units, in the lowest arrangement found, stress-free", "what_changes": "M", "about": "These values are gathered from the members' own records, and the series may have further members that aren't given here. A pair of members is compared in the methods that have both. The methods disagree on it if two put it in opposite orders, each by more than any stated margin, and it's otherwise too close to tell if one is within that margin. Signs are counted likewise. A percentage is null where the mean size is within the margin. Agreement between methods doesn't show that they're right.", "quantities": [{"quantity": "the anatase phase's energy over the rutile one's, in meV per formula unit", "methods_and_checks": ["DFT in VASP at 0 K, in small ordered cells, from structures that the learned potential PET-MAD proposed. Each functional has its own relaxations, but for HSE06, which is on the r²SCAN+rVV10 structures. Of the checks against measurements that bear on such cells, r²SCAN+rVV10 passed none and missed 1, as the members' records say. A doped cell is one arrangement in one shape of cell, either of which can decide the sign of a change. Every method here puts undoped anatase, brookite and α-PbO₂-type TiO₂ below rutile, though all three are measured to lie above it."], "members": [{"member": "P", "note": "As the cell repeats, its added P and Al atoms form endless sheets of sites under 4.7 Å apart.", "r²SCAN+rVV10": -1.5, "PBEsol": -47.7, "LDA": -14.5, "HSE06": -82.3}, {"member": "Sb", "r²SCAN+rVV10": 53.5, "PBEsol": -7.5, "LDA": 22.5, "HSE06": -29.7}, {"member": "Ta", "note": "As the cell repeats, its added Al and Ta atoms form endless rows of sites under 4.7 Å apart.", "r²SCAN+rVV10": -2.0, "PBEsol": -57.7, "LDA": -30.2, "HSE06": -88.0}, {"member": "V", "r²SCAN+rVV10": 31.0, "PBEsol": -21.8, "LDA": -1.8, "HSE06": -43.6}], "agreement": {"margin": 1.5, "all methods": {"on_each_member's_sign": {"agree": 1, "disagree": 2, "too_close_to_tell": 1}, "on_each_pair's_order": {"agree": 5, "disagree": 0, "too_close_to_tell": 1}}, "PBEsol against r²SCAN+rVV10": {"on_each_member's_sign": {"agree": 1, "disagree": 2, "too_close_to_tell": 1}, "on_each_pair's_order": {"agree": 5, "disagree": 0, "too_close_to_tell": 1}, "mean_difference": -53.9, "mean_absolute_difference_as_percent_of_the_mean_size": 245.1, "mean_absolute_difference_in_changes_between_members_as_percent_of_their_mean_size": 23.8}, "LDA against r²SCAN+rVV10": {"on_each_member's_sign": {"agree": 2, "disagree": 1, "too_close_to_tell": 1}, "on_each_pair's_order": {"agree": 5, "disagree": 0, "too_close_to_tell": 1}, "mean_difference": -26.2, "mean_absolute_difference_as_percent_of_the_mean_size": 119.3, "mean_absolute_difference_in_changes_between_members_as_percent_of_their_mean_size": 31.3}, "HSE06 against r²SCAN+rVV10": {"on_each_member's_sign": {"agree": 1, "disagree": 2, "too_close_to_tell": 1}, "on_each_pair's_order": {"agree": 5, "disagree": 0, "too_close_to_tell": 1}, "mean_difference": -81.2, "mean_absolute_difference_as_percent_of_the_mean_size": 368.9, "mean_absolute_difference_in_changes_between_members_as_percent_of_their_mean_size": 18.4}}}, {"quantity": "the α-PbO₂-type phase's energy over the rutile one's, in meV per formula unit", "methods_and_checks": ["DFT in VASP at 0 K, in small ordered cells, from structures that the learned potential PET-MAD proposed. Each functional has its own relaxations, but for HSE06, which is on the r²SCAN+rVV10 structures. Of the checks against measurements that bear on such cells, r²SCAN+rVV10 passed none and missed 1, as the members' records say. A doped cell is one arrangement in one shape of cell, either of which can decide the sign of a change. Every method here puts undoped anatase, brookite and α-PbO₂-type TiO₂ below rutile, though all three are measured to lie above it."], "members": [{"member": "P", "note": "As the cell repeats, its added P and Al atoms form endless sheets of sites under 4.7 Å apart.", "r²SCAN+rVV10": -16.5, "PBEsol": -29.9, "LDA": -73.1, "HSE06": 28.0}, {"member": "Sb", "r²SCAN+rVV10": -5.2, "PBEsol": -3.2, "LDA": -12.7, "HSE06": 15.8}, {"member": "Ta", "note": "As the cell repeats, its added Al and Ta atoms form endless rows of sites under 4.7 Å apart.", "r²SCAN+rVV10": -28.2, "PBEsol": -23.5, "LDA": -32.3, "HSE06": -9.4}, {"member": "V", "r²SCAN+rVV10": -30.5, "PBEsol": -24.3, "LDA": -36.8, "HSE06": -4.1}], "agreement": {"margin": 1.5, "all methods": {"on_each_member's_sign": {"agree": 2, "disagree": 2}, "on_each_pair's_order": {"agree": 2, "disagree": 4}}, "PBEsol against r²SCAN+rVV10": {"on_each_member's_sign": {"agree": 4, "disagree": 0}, "on_each_pair's_order": {"agree": 3, "disagree": 2, "too_close_to_tell": 1}, "mean_difference": -0.125, "mean_absolute_difference_as_percent_of_the_mean_size": 32.7, "mean_absolute_difference_in_changes_between_members_as_percent_of_their_mean_size": 70.2}, "LDA against r²SCAN+rVV10": {"on_each_member's_sign": {"agree": 4, "disagree": 0}, "on_each_pair's_order": {"agree": 4, "disagree": 2}, "mean_difference": -18.6, "mean_absolute_difference_as_percent_of_the_mean_size": 92.7, "mean_absolute_difference_in_changes_between_members_as_percent_of_their_mean_size": 181.2}, "HSE06 against r²SCAN+rVV10": {"on_each_member's_sign": {"agree": 2, "disagree": 2}, "on_each_pair's_order": {"agree": 4, "disagree": 2}, "mean_difference": 27.7, "mean_absolute_difference_as_percent_of_the_mean_size": 137.7, "mean_absolute_difference_in_changes_between_members_as_percent_of_their_mean_size": 94.2}}}, {"quantity": "the brookite phase's energy over the rutile one's, in meV per formula unit", "methods_and_checks": ["DFT in VASP at 0 K, in small ordered cells, from structures that the learned potential PET-MAD proposed. Each functional has its own relaxations, but for HSE06, which is on the r²SCAN+rVV10 structures. Of the checks against measurements that bear on such cells, r²SCAN+rVV10 passed none and missed 1, as the members' records say. A doped cell is one arrangement in one shape of cell, either of which can decide the sign of a change. Every method here puts undoped anatase, brookite and α-PbO₂-type TiO₂ below rutile, though all three are measured to lie above it."], "members": [{"member": "P", "note": "As the cell repeats, its added P and Al atoms form endless sheets of sites under 4.7 Å apart. The brookite cell is partly rebuilt, since its framework has 1 bond that the ideal phase lacks.", "r²SCAN+rVV10": -51.0, "PBEsol": -63.7, "LDA": -65.0, "HSE06": -62.2}, {"member": "Sb", "r²SCAN+rVV10": 30.2, "PBEsol": 5.3, "LDA": 16.6, "HSE06": 7.6}, {"member": "Ta", "note": "As the cell repeats, its added Al and Ta atoms form endless rows of sites under 4.7 Å apart.", "r²SCAN+rVV10": -13.7, "PBEsol": -36.9, "LDA": -28.1, "HSE06": -38.2}, {"member": "V", "r²SCAN+rVV10": -4.4, "PBEsol": -24.3, "LDA": -22.5, "HSE06": -19.4}], "agreement": {"margin": 1.5, "all methods": {"on_each_member's_sign": {"agree": 4, "disagree": 0}, "on_each_pair's_order": {"agree": 6, "disagree": 0}}, "PBEsol against r²SCAN+rVV10": {"on_each_member's_sign": {"agree": 4, "disagree": 0}, "on_each_pair's_order": {"agree": 6, "disagree": 0}, "mean_difference": -20.2, "mean_absolute_difference_as_percent_of_the_mean_size": 81.3, "mean_absolute_difference_in_changes_between_members_as_percent_of_their_mean_size": 15.8}, "LDA against r²SCAN+rVV10": {"on_each_member's_sign": {"agree": 4, "disagree": 0}, "on_each_pair's_order": {"agree": 6, "disagree": 0}, "mean_difference": -15.0, "mean_absolute_difference_as_percent_of_the_mean_size": 60.5, "mean_absolute_difference_in_changes_between_members_as_percent_of_their_mean_size": 5.5}, "HSE06 against r²SCAN+rVV10": {"on_each_member's_sign": {"agree": 4, "disagree": 0}, "on_each_pair's_order": {"agree": 6, "disagree": 0}, "mean_difference": -18.3, "mean_absolute_difference_as_percent_of_the_mean_size": 73.8, "mean_absolute_difference_in_changes_between_members_as_percent_of_their_mean_size": 18.8}}}]}